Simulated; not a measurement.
{"formula": "NaAlF5", "space_group": "C2/c", "property": "refractive index and optical absorption", "method": {"name": "r²SCAN by independent particles, moved to HSE06's gap, without excitons, local fields, phonons or spin–orbit coupling", "program": "dft", "known_error": "We have no test on magnets, and in our tests on 54 other crystals with direct gaps over 1.2 eV, it missed the refractive index measured below the gap by 3% on average."}, "notes": ["The onsets share the error of HSE06's gap. We have no test on such magnets, and in our tests on 44 magnetic insulators of 3d metals HSE06 missed the measured gap by 0.7 eV on average.", "Coordinates of k are in the reciprocal axes of the conventional cell.", "The remaining notes are on the crystal's structure and ground state.", "By the formula's charges, its anions' p bands have holes, which r²SCAN tends to spread too far. A real crystal would probably trap those, on single anions or between two, and so have a wider gap.", "r²SCAN can choose the wrong magnetic order, or give one to a crystal that really has none."], "caution": "Some of these results are doubtful; see the notes after them.", "structure": {"cell": {"a": 8.799, "b": 6.342, "c": 7.215, "beta": 114.31}, "sites": [["Na", "4e", 0, 0.4542, 0.25], ["Al", "4a", 0, 0, 0], ["F", "4e", 0, 0.0573, 0.25], ["F", "8f", 0.0139, 0.2748, 0.9681], ["F", "8f", 0.22, 0.0223, 0.6139]], "relaxed_in": "r²SCAN", "starting_structure": "a calculated one from the Alexandria database"}, "values": {"refractive_index_at_long_wavelengths": 2.22, "electronic_permittivity": 5.24, "refractive_index_at_589_nm": 0.5, "refractive_index_at_589_nm_by_polarisation": {"perpendicular to the bc plane": 0.11, "along b": 0.14, "along c": 1.24}, "birefringence_at_long_wavelengths": 1.31, "birefringence_at_589_nm": 1.128, "abbe_number": null, "onset_of_direct_absorption_at_1_per_μm_eV": 0.84, "onset_above_band_gap_eV": 0.14, "onset_of_direct_absorption_at_10_per_μm_eV": 1.08, "direct_absorption_at_589_nm_per_μm": 12, "efficiency_of_an_ideal_solar_cell_0.5_μm_thick_by_direct_absorption_percent": 20.5}, "ground_state": {"method": "r²SCAN", "program": "dft", "energy_above_hull_meV_per_atom": 119, "magnetic_order": "ferromagnetic", "kind_of_order_is_decided_in_this_method": false}, "notes_on_the_results": {"notes": ["Every transition is moved up by 0.59 eV, which makes the least direct gap 0.81 eV, as in HSE06. The band gap in HSE06 is 0.70 eV, and without phonons nothing is absorbed between the two.", "The transition across r²SCAN's least direct gap, at the zone-boundary point k = (1, 0, 0), is forbidden or nearly so: its Kane energy 2|p|²/m is under 0.01 eV. No transition at that point up to 3.0 eV higher has a mean Kane energy of 1 eV.", "The polarisations' onsets lie close together: their spread, from where one reaches 1 per μm to where all do, is 0.05 eV.", "Up to 8 eV, the mean ε₂, smoothed by 0.1 eV, has peaks of 14 at 1.2 eV, 0.30 at 2.5 eV and 0.90 at 3.7 eV.", "Light of 589 nm lies above the direct gap, so the index there is the real part of a complex one, which we haven't tested and which can change fast with the wavelength. The mean index rises by 0.3625 from 656 to 486 nm, for an Abbe number of -1.4, which doesn't count, since the crystal absorbs at or near those wavelengths.", "The mean indices, the absorption, its onsets and the efficiency are from n and k averaged over the three principal polarisations, whose permittivities are the eigenvalues of the complex tensor. The electronic permittivity is the mean of those eigenvalues in the static limit, and so needn't be the mean index squared. At 589 nm the three polarisations have indices of 0.12, 0.14 and 1.24, and coefficients 4πk/λ of 19, 17 and 0.17 per μm. Where the polarisations differ much, a real film or powder can be far from their mean, depending on its grains' size and orientation. For the first polarisation, ε₁ is negative, and a flat face would reflect 77% of the light, so the coefficient says how fast light dies away inside the crystal, and not how much of a beam is absorbed. For the second polarisation, ε₁ is negative, and a flat face would reflect 72% of the light, so the coefficient says how fast light dies away inside the crystal, and not how much of a beam is absorbed. Strong transitions at lower photon energies push at least one polarisation's ε₁ near or below zero there. Local fields and those transitions' lifetimes would move and weaken that resonance, so the values at this wavelength are only rough.", "Sunlight (AM1.5G) offers 60.5 mA/cm² above the band gap of 0.70 eV, of which a film 500 nm thick on a mirror, with no reflection at its front, absorbs 52.4 by direct transitions. With only the radiative loss of a perfect absorber with that gap, a film's efficiency would be 20.5%. That is as uncertain as the absorption near the edge.", "The shift exceeds the gap that it corrects, so the strength of the absorption near the edge is uncertain. Where that absorption is strong, the index is uncertain too, even at long wavelengths. In a magnet one shift for all transitions is crude, and those within an ion's own shell, which colour many such crystals, are missing.", "The remaining notes are on the crystal's structure and ground state.", "The magnetic order is undecided, since the lowest states are too close to rank with confidence.", "The gap depends on the order: in r²SCAN and on the same k-points, another state, with opposed spins and no net moment, has a gap that is 0.12 eV wider."]}, "run_times": {"this_property": ["HSE06 single point with band energies, 2 runs (14 atoms, 45 k-points, bands at 7 k-points, spin-polarised): 28 to 43 s each on 16 vCPUs (Intel Xeon).", "r²SCAN single point with independent-particle optics (14 atoms, 245 k-points, 89 bands, k·p interpolation between the k-points, spin-polarised): 41 s on 16 vCPUs (Intel Xeon).", "r²SCAN single point with independent-particle optics (14 atoms, 245 k-points, 1 k-point for the optics, 17 empty bands, spin-polarised): 22 s on 16 vCPUs (Intel Xeon).", "Together these used 36 vCPU-minutes."]}}